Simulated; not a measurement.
{"formula": "AgCuCdSiS4", "space_group": "I-4", "property": "phonon spectrum", "method": {"name": "harmonic phonons by finite displacements in r²SCAN", "program": "The DFT code for the forces and phonopy 4.13 for the interpolation, with our own scripts for the force constants and sums", "known_error": "In our tests of r²SCAN on insulators without moments, the highest optical frequency at Γ, without any longitudinal shift, was typically 1.3% from the measured one (91 crystals) and the entropy at 298 K 1.2% (62), with nine in ten within about 6 and 4%, but one soft polar mode was 30% too low."}, "notes": ["The force constants are from frozen waves at 4 distinct wavevectors, on a superlattice that is at least 11 Å across.", "The LO–TO splitting is from Born charges and ε∞ found by perturbation theory with r²SCAN.", "The optical frequencies at Γ are without the shift of the longitudinal modes.", "The sums over the modes are given whether or not the crystal survives to each temperature, and leave out anharmonicity and thermal expansion.", "An instability between the calculated wavevectors could be missed, as could a weak one to a uniform strain.", "The Debye temperature is that of a Debye spectrum with the same mean frequency, and can lie far from the usual one, which rests on the sound waves.", "The dispersion's lines are in the reciprocal axes of the conventional cell, and run from Γ up to the wave that doubles the primitive cell. A point with * is interpolated, which is least sure for the lowest branches, and can make a real mode imaginary. At ζ = 0 the longitudinal modes have their shift for that direction.", "Wavevectors q are in the reciprocal axes of the conventional cell.", "The remaining notes are on the crystal's structure and ground state.", "r²SCAN puts Cu's and Ag's filled d levels too high, so such a compound's gap is typically 0.6 to 1.1 eV too narrow, and can close."], "values": {"has_imaginary_modes": false, "highest_frequency_cm-1": 525, "optical_frequencies_at_gamma_cm-1": [46, 46, 60, 83, 94, 94, 160, 172, 172, 245, 245, 258, 279, 279, 284, 289, 304, 384, 476, 476, 497], "highest_longitudinal_frequency_at_gamma_cm-1": 523, "frequencies_at_zone_boundary_cm-1": {"q = (1/2, 1/2, 0)": [39, 48, 48, 53, 55, 62, 85, 92, 116, 182, 191, 195, 224, 231, 242, 255, 272, 298, 299, 307, 383, 487, 495, 513], "q = (1/2, 0, 1/2)": [40, 44, 50, 59, 70, 82, 93, 94, 116, 173, 182, 188, 223, 233, 244, 277, 283, 289, 290, 305, 380, 487, 490, 508], "q = (0, 0, 1)": [42, 42, 46, 55, 55, 67, 91, 91, 110, 173, 194, 194, 237, 237, 255, 273, 273, 281, 286, 299, 380, 483, 483, 525]}, "dispersion_cm-1": {"(ζ, 0, 0)": {"ζ = 0": [0, 0, 0, 46, 47, 59, 83, 94, 94, 160, 172, 187, 245, 247, 258, 279, 284, 286, 289, 304, 384, 476, 497, 508], "ζ = 1/4*": [32, 34, 47, 53, 62, 66, 87, 94, 95, 165, 175, 185, 234, 242, 249, 277, 286, 287, 294, 305, 383, 480, 495, 508], "ζ = 1/2*": [41, 42, 51, 60, 69, 83, 89, 97, 114, 175, 181, 186, 223, 236, 242, 277, 285, 287, 291, 304, 380, 486, 497, 503], "ζ = 3/4*": [43, 46, 49, 58, 64, 72, 90, 94, 114, 173, 191, 193, 230, 236, 249, 275, 277, 284, 290, 299, 379, 484, 491, 513], "ζ = 1": [42, 42, 46, 55, 55, 67, 91, 91, 110, 173, 194, 194, 237, 237, 255, 273, 273, 281, 286, 299, 380, 483, 483, 525]}, "(ζ, ζ, 0)": {"ζ = 0": [0, 0, 0, 46, 47, 59, 83, 94, 94, 160, 172, 187, 245, 247, 258, 279, 284, 286, 289, 304, 384, 476, 497, 508], "ζ = 1/8*": [22, 29, 44, 48, 53, 61, 85, 92, 96, 163, 176, 184, 240, 244, 252, 276, 282, 288, 296, 306, 384, 479, 496, 507], "ζ = 1/4*": [36, 46, 48, 51, 65, 72, 88, 93, 104, 171, 177, 185, 234, 238, 241, 267, 280, 292, 301, 308, 383, 486, 494, 505], "ζ = 3/8*": [41, 48, 49, 54, 62, 67, 85, 93, 113, 180, 185, 192, 229, 233, 237, 259, 275, 296, 303, 306, 383, 490, 492, 509], "ζ = 1/2": [39, 48, 48, 53, 55, 62, 85, 92, 116, 182, 191, 195, 224, 231, 242, 255, 272, 298, 299, 307, 383, 487, 495, 513]}, "(0, 0, ζ)": {"ζ = 0": [0, 0, 0, 46, 46, 60, 84, 94, 94, 169, 172, 172, 245, 245, 258, 279, 279, 284, 294, 305, 384, 476, 476, 523], "ζ = 1/4*": [17, 17, 33, 47, 47, 58, 85, 93, 93, 169, 175, 175, 244, 244, 258, 278, 278, 284, 293, 304, 383, 477, 477, 523], "ζ = 1/2*": [31, 31, 50, 50, 51, 60, 91, 92, 92, 170, 183, 183, 242, 242, 257, 276, 276, 283, 290, 302, 382, 479, 479, 524], "ζ = 3/4*": [39, 39, 48, 53, 53, 66, 91, 91, 104, 172, 190, 190, 239, 239, 256, 274, 274, 282, 287, 300, 381, 482, 482, 525], "ζ = 1": [42, 42, 46, 55, 55, 67, 91, 91, 110, 173, 194, 194, 237, 237, 255, 273, 273, 281, 286, 299, 380, 483, 483, 525]}}, "density_of_states": {"bin_width_cm-1": 40, "percent_of_modes": [3, 22, 13, 0, 12, 9, 10, 14, 0, 4, 0, 0, 12, 0]}, "mean_frequency_cm-1": 216, "mean_frequency_by_element_cm-1": {"Ag": 73, "Cu": 111, "Cd": 91, "Si": 377, "S": 269}, "debye_temperature_of_the_mean_frequency_K": 414, "widest_gap_cm-1": 92, "branch_groups": [{"branches": 9, "range_cm-1": [0, 118], "kinetic_energy_percent": {"Ag": 30, "Cd": 28, "Cu": 27, "S": 13}}, {"branches": 3, "range_cm-1": [160, 196], "kinetic_energy_percent": {"S": 54, "Si": 24, "Cu": 10}}, {"branches": 8, "range_cm-1": [223, 308], "kinetic_energy_percent": {"S": 89}}, {"branches": 1, "range_cm-1": [379, 384], "kinetic_energy_percent": {"S": 99}}, {"branches": 3, "range_cm-1": [476, 525], "kinetic_energy_percent": {"Si": 62, "S": 38}}], "zero_point_energy_meV_per_atom": 40.1, "vibrational_free_energy_meV_per_atom": {"50 K": 39, "100 K": 35, "200 K": 15, "298 K": -13, "600 K": -143, "1000 K": -373}, "vibrational_entropy_J_per_K_mol_atoms": {"50 K": 5.3, "100 K": 12.4, "200 K": 24.0, "298 K": 32.4, "600 K": 48.7, "1000 K": 61.2}, "isochoric_heat_capacity_J_per_K_mol_atoms": {"50 K": 7.5, "100 K": 13.4, "200 K": 19.8, "298 K": 22.2, "600 K": 24.2, "1000 K": 24.7}, "isochoric_specific_heat_at_298_K_J_per_g_K": 0.403, "mean_on_site_force_constant_N_per_m": {"Ag": 52, "Cu": 60, "Cd": 83, "Si": 276, "S": 158}, "rms_displacement_along_one_axis_at_298_K_Å": {"Ag": 0.159, "Cu": 0.137, "Cd": 0.13, "Si": 0.092, "S": 0.108}, "rms_displacement_along_one_axis_at_0_K_Å": {"Ag": 0.053, "Cu": 0.055, "Cd": 0.047, "Si": 0.048, "S": 0.052}, "rms_displacement_by_axis_at_298_K_Å": {"Ag": {"c": 0.166, "perpendicular to c": 0.156}, "Cu": {"c": 0.13, "perpendicular to c": 0.141}, "Cd": {"c": 0.143, "perpendicular to c": 0.123}, "Si": {"c": 0.093, "perpendicular to c": 0.091}, "S": {"c": 0.109, "perpendicular to c": 0.107}}}, "structure": {"cell": {"a": 5.555, "c": 10.663}, "sites": [["Ag", "2a", 0, 0, 0], ["Cu", "2b", 0, 0, 0.5], ["Cd", "2c", 0, 0.5, 0.25], ["Si", "2d", 0, 0.5, 0.75], ["S", "8g", 0.1992, 0.2644, 0.6291]], "relaxed_in": "r²SCAN", "starting_structure": "a calculated one from the Open Quantum Materials Database"}, "ground_state": {"method": "r²SCAN", "program": "dft", "energy_above_hull_meV_per_atom": 11, "magnetic_order": "none"}, "notes_on_the_results": {"notes": ["The zone's boundary is listed only where a wave doubles the cell. The softest mode there has 67% of its kinetic energy on Ag, 16% on Cu and 16% on S, and moves the atoms mostly perpendicular to c. Ag moves furthest."]}, "run_times": {"this_property": ["r²SCAN single point, 15 runs (8 atoms, 128 k-points): 11 to 31 s each on 4 vCPUs (AMD EPYC), summing to 5.7 min.", "r²SCAN single point, 44 runs (16 atoms, 64 k-points): 10 to 21 s each on 16 vCPUs (AMD EPYC), summing to 10 min.", "r²SCAN DFPT permittivity and Born charges with their ground state (8 atoms, 128 k-points, further k-points of its own for the field's response): 30 s on 16 vCPUs (AMD EPYC).", "phonopy, phonon spectrum and thermal properties from given force constants (8 atoms): 3 s on 4 vCPUs (AMD EPYC).", "phonopy, phonon density of states from given force constants (8 atoms): 2 s on 4 vCPUs (AMD EPYC).", "phonopy, phonon dispersion from given force constants (8 atoms): 2 s on 4 vCPUs (AMD EPYC).", "Together these used 3.2 vCPU-hours."]}}